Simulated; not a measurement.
{"formula": "Ni3V2O8", "space_group": "Cmce", "property": "relaxed structure and ground state", "method": {"name": "BLYP", "program": "dft", "in_general": "The crystal is relaxed with density functional theory in a plane-wave PAW code, using BLYP, a GGA functional, with spin. DFT starts from a learned potential's guess (PET-MAD or PET-OMat) where that lies near the starting structure, and from the starting structure too where the guess goes far. A few collinear magnetic orders are tried wherever a moment survives, and the relaxation keeps the starting symmetry unless such an order lowers it. All this is at 0 K, for perfectly ordered crystals, without zero-point energy, spin–orbit coupling, a Hubbard U or long-range dispersion forces."}, "values": {"volume_Å3_per_atom": 11.21, "density_g_per_cm3": 4.62, "formation_energy_eV_per_atom": -1.745, "band_gap_eV": 1.0, "least_direct_gap_eV": 1.04, "magnetic_order": "ferrimagnetic", "net_spin_moment_μB_per_formula_unit": 2.0, "largest_atomic_spin_moment_μB": 1.5}, "structure": {"cell": {"a": 6.015, "b": 11.609, "c": 8.35}, "sites": [["Ni", "4a", 0, 0, 0], ["Ni", "8e", 0.25, 0.1308, 0.25], ["V", "8f", 0, 0.1242, 0.6177], ["O", "8f", 0, -0.0013, 0.2446], ["O", "8f", 0, 0.2472, 0.2265], ["O", "16g", 0.233, 0.1173, 0.4969]], "relaxed_in": "BLYP", "starting_structure": "a measured one from the Crystallography Open Database", "before_relaxation": {"space_group": "Cmce", "cell": {"a": 5.933, "b": 11.385, "c": 8.239}, "sites": [["Ni", "4a", 0, 0, 0], ["Ni", "8e", 0.25, 0.131, 0.25], ["V", "8f", 0, 0.124, 0.62], ["O", "8f", 0, 0.001, 0.241], ["O", "8f", 0, 0.249, 0.233], ["O", "16g", 0.237, 0.121, 0.495]]}}, "measured": ["Measured at an unlisted temperature: a = 5.933 Å, b = 11.385 Å and c = 8.239 Å (Isasi, Journal of Alloys and Compounds 322, 89, 2001; COD 1526438). The relaxed volume is 4.8% larger. In the measured cell, the relaxed fractional coordinates put every atom within 0.06 Å of its measured place."], "notes_on_the_results": {"notes": ["Relaxed Ni₃V₂O₈: space group Cmce, 26 atoms in the primitive cell, 11.21 Å³ per atom, 4.62 g/cm³", "Neighbours: Ni1 has 6 O (2 at 2.04 and 4 at 2.11 Å) [NiO₆ octahedron, angles 81 to 99°]. Ni2 has 6 O (2 at 2.03, 2 at 2.07 and 2 at 2.15 Å) [NiO₆ octahedron, angles 86 to 97°]. V has 4 O (2 at 1.73, 1 at 1.75 and 1 at 1.83 Å) [VO₄ tetrahedron]. O1 has 1 V at 1.83 Å and 3 Ni (1 at 2.04 and 2 at 2.15 Å). O2 has 1 V at 1.75 Å and 2 Ni at 2.03 Å. O3 has 1 V at 1.73 Å and 2 Ni at 2.07 and 2.11 Å. The shortest Ni–Ni distance is 2.99 Å, Ni–V 3.40 Å and V–V 3.49 Å.", "Formation energy: −1.745 eV per atom, from ferromagnetic fcc Ni (space group Fm-3m), bcc V (space group Im-3m) and O₂ molecules.", "Magnetism: undecided, since the lowest states are too close to rank with confidence. One has opposed spins and no net moment, and the results here are for another, which is ferrimagnetic, with a net moment of 2.00 μB per formula unit (μ₀M = 0.160 T). Spins are opposed in half of the Ni1–Ni2 pairs at 2.99 Å and in all of the Ni2–Ni2 pairs at 3.01 Å. The moments within atomic spheres, whose radii are about 0.4 of each atom's shortest bond and so grow with it, are Ni1 1.50; Ni2 ±1.49; V 0.04; O1 0.06; O3 0.07 and 0.00 μB.", "This is the lowest state found from 19 collinear starts. On the structure relaxed from parallel spins, rougher runs with fewer k-points give the states these energies in meV per Ni, by the share of pairs that are opposed: this order (half of Ni1–Ni2 at 2.99 Å, none of Ni2–Ni2 at 5.00 Å, none of Ni1–Ni1 at 5.15 Å and all of Ni2–Ni2 at 5.18 Å), −7.9; half of Ni1–Ni2 at 2.99 Å, none of Ni2–Ni2 at 5.00 Å, all of Ni1–Ni1 at 5.15 Å and all of Ni2–Ni2 at 5.18 Å, −7.7; half of Ni1–Ni2 at 2.99 Å, none of Ni2–Ni2 at 5.00 Å, none of Ni1–Ni1 at 5.15 Å and none of Ni2–Ni2 at 5.18 Å, −6.2; all of Ni1–Ni2 at 2.99 Å, all of Ni2–Ni2 at 5.00 Å, none of Ni1–Ni1 at 5.15 Å and none of Ni2–Ni2 at 5.18 Å, −4.1; parallel, 0. With each relaxed and with the full k-points, this state lies 8.3 meV per Ni below parallel spins. The list leaves out further states, from −6.0 up.", "Band gap (BLYP): 1.00 eV, from the top of the valence bands at the zone-boundary point k = (0, 1, 0) in the majority spin to the bottom of the conduction bands at the zone-boundary point k = (0, 0, 0.5) in the other. The least direct gap within one spin is 1.04 eV, at a point near k = (0.01, 0.02, 0.43). Here k is in the reciprocal axes of the conventional cell."]}, "run_times": {"this_calculation": ["The learned potential PET-OMat, first guess at the structure, which DFT may not use (26 atoms): 10 s on 4 vCPUs (AMD EPYC).", "BLYP single point, 12 runs (26 atoms): from 10 s (48 k-points, light settings) to 32 s (48 k-points, spin-polarised, light settings) on 4 vCPUs (AMD EPYC), summing to 4.4 min.", "BLYP single point, 12 runs (spin-polarised): from 8 s to 43 s (both of those: 52 atoms, 24 k-points, light settings) on 16 vCPUs, summing to 3.7 min.", "BLYP relaxation, 3 runs (26 atoms, spin-polarised): from 17 s (72 k-points, 7 steps) to 38 s (45 k-points, 5 steps) on 16 vCPUs, summing to 89 s.", "BLYP single point with band energies, 3 runs (26 atoms, 144 k-points, spin-polarised): from 15 s (bands at 25 k-points) to 42 s (bands at 146 k-points) on 16 vCPUs (AMD EPYC), summing to 73 s.", "Together these used 2.0 vCPU-hours."]}}